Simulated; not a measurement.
{"formula": "Tl4VCl7", "space_group": "C2/m", "property": "Bader charges", "method": {"name": "r²SCAN+U+rVV10 (U = 1 eV on V), with Bader's analysis of the density", "program": "our DFT code", "known_error": "In our tests on over 100 crystals, our DFT code's and VASP's mean charges of an element differed by 0.01 e in the median, and by about 0.3 e at most, in perchlorates, where our DFT code's match a calculation with all the electrons."}, "notes": ["A Bader charge is not an oxidation state: in a salt it's usually smaller, and in an alloy it also counts how the atoms share the space.", "Our own script averages the atoms' charges, and gives any maximum of the density on a bond between two like atoms of a non-metal or metalloid to those atoms.", "The values leave out spin–orbit coupling.", "The remaining notes are on the crystal's structure and ground state.", "In our tests on five chlorides and bromides, the gap in r²SCAN with a U was up to 1.5 eV too narrow.", "r²SCAN+U+rVV10 can choose the wrong magnetic order, or give one to a crystal that really has none."], "structure": {"cell": {"a": 19.979, "b": 4.918, "c": 7.179, "beta": 104.04}, "sites": [["Tl", "4i", 0.3169, 0, 0.7627], ["Tl", "4i", 0.4212, 0, 0.3567], ["V", "2a", 0, 0, 0], ["Cl", "2b", 0, 0.5, 0], ["Cl", "4i", 0.061, 0, 0.3258], ["Cl", "4i", 0.1073, 0, 0.9138], ["Cl", "4i", 0.2752, 0, 0.3134]], "relaxed_in": "r²SCAN+U+rVV10 (U = 1 eV on V)", "starting_structure": "a calculated one from the Alexandria database"}, "values": {"mean_charges_e": {"Tl": 0.74, "V": 1.78, "Cl": -0.68}, "mean_basin_volumes_Å3": {"Tl": 30.4, "V": 9.4, "Cl": 30.0}}, "ground_state": {"method": "r²SCAN+U+rVV10", "program": "our DFT code", "energy_above_hull_meV_per_atom": 40, "magnetic_order": "antiferromagnetic"}, "run_times": {"this_property": ["Our DFT code, r²SCAN+U+rVV10 single point with Bader charges (24 atoms, 60 k-points, spin-polarised): 44 s on 16 vCPUs (AMD EPYC)."]}}